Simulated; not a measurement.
{"series": "Knocking Cl, kicked with any ligands of its own, off Si(100)-(2×1), with one H on each dimer atom, along the normal, after a modification (2 in the cell, or 1.7 per nm²)", "what_changes": "the modifier, and with it the site", "about": "These values are gathered from the members' own records, and the series may have further members that aren't given here. A pair of members is compared in the methods that have both. The methods disagree on it if two put it in opposite orders, each by more than any stated margin, and it's otherwise too close to tell if one is within that margin. Signs are counted likewise. A percentage is null where the mean size is within the margin. Agreement between methods doesn't show that they're right.", "quantities": [{"quantity": "the least kick that takes it off, in eV", "methods_and_checks": ["Molecular dynamics in r²SCAN in VASP, on few k-points, with each threshold found to within 3%. Where surfaces are compared, each has one site, chosen for its few bonds to the host, and beside a foreign atom if any is. It needn't be the easiest site. A group's atoms all get the same velocity, and the threshold for a recoil of just one of them could be quite different. A sample was searched again in other functionals. Three thresholds in r²SCAN were checked against electron-beam damage. A threshold's largest part is the energy to free an atom, which was checked by 24 elements' cohesive energies, without zero-point or spin–orbit terms. In r²SCAN those are a mean of 0.36 eV (6%) off, and the differences between elements 0.51 eV (25%), of which 94% have the right sign. The three thresholds meet the marks that were set beforehand, but those differences miss theirs, of 20%, so a comparison between elemental solids is rough."], "members": [{"member": "H replaced by Cl: Cl from atom 74, with 1 bond to Si", "r²SCAN": 4.94}, {"member": "added HCl: Cl from atom 76, with 1 bond to Si", "r²SCAN": 4.83}]}, {"quantity": "the frozen removal energy, in eV", "methods_and_checks": ["In VASP, on few k-points. The energy to take the kicked atoms far away with every atom frozen, theirs and the slab's, as single points on the r²SCAN structure. The slab and the free atoms are each neutral, and each the lowest that a few starting spins led to. The other methods start from r²SCAN's electronic states, and only rVV10 has long-range dispersion. Nothing relaxes, so it's more than a desorption energy. It can't be measured."], "members": [{"member": "H replaced by Cl: Cl from atom 74, with 1 bond to Si", "r²SCAN": 4.14, "r²SCAN+rVV10": 4.24, "PBEsol": 4.4, "RPBE": 3.9, "HSE06": 4.15}, {"member": "added HCl: Cl from atom 76, with 1 bond to Si", "r²SCAN": 4.1, "r²SCAN+rVV10": 4.21, "PBEsol": 4.37, "RPBE": 3.82, "HSE06": 4.1}], "agreement": {"margin": 0.1, "all methods": {"on_each_member's_sign": {"agree": 2, "disagree": 0}, "on_each_pair's_order": {"agree": 0, "disagree": 0, "too_close_to_tell": 1}}, "r²SCAN+rVV10 against r²SCAN": {"on_each_member's_sign": {"agree": 2, "disagree": 0}, "on_each_pair's_order": {"agree": 0, "disagree": 0, "too_close_to_tell": 1}, "mean_difference": 0.105, "mean_absolute_difference_as_percent_of_the_mean_size": 2.5, "mean_absolute_difference_in_changes_between_members_as_percent_of_their_mean_size": null}, "PBEsol against r²SCAN": {"on_each_member's_sign": {"agree": 2, "disagree": 0}, "on_each_pair's_order": {"agree": 0, "disagree": 0, "too_close_to_tell": 1}, "mean_difference": 0.265, "mean_absolute_difference_as_percent_of_the_mean_size": 6.4, "mean_absolute_difference_in_changes_between_members_as_percent_of_their_mean_size": null}, "RPBE against r²SCAN": {"on_each_member's_sign": {"agree": 2, "disagree": 0}, "on_each_pair's_order": {"agree": 0, "disagree": 0, "too_close_to_tell": 1}, "mean_difference": -0.26, "mean_absolute_difference_as_percent_of_the_mean_size": 6.3, "mean_absolute_difference_in_changes_between_members_as_percent_of_their_mean_size": null}, "HSE06 against r²SCAN": {"on_each_member's_sign": {"agree": 2, "disagree": 0}, "on_each_pair's_order": {"agree": 0, "disagree": 0, "too_close_to_tell": 1}, "mean_difference": 0.005, "mean_absolute_difference_as_percent_of_the_mean_size": 0.1, "mean_absolute_difference_in_changes_between_members_as_percent_of_their_mean_size": null}}}]}